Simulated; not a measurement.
{"formula": "Zn2SnSiN4", "space_group": "Pmn2_1", "property": "point defect", "of": {"defect": "O on N's site", "site": ["N", "2a", 0, 0.6765, 0.3331]}, "method": {"name": "r²SCAN supercell at one k-point, searched from several starting structures in PBEsol, relaxed in VASP, given its energies by single points in our DFT code, corrected for its size, and set against HSE06's band edges", "program": "VASP 6.6.1 for the supercells' structures, with our DFT code for their energies, our DFT code for the band edges and the permittivity, and pydefect 0.10.1 for the correction", "known_error": "Twenty donors' levels were 0.15 eV from measured ones on average, but the seven deeper than 0.1 eV were 0.4 off and the worst 1.4; formation energies were 0.5 eV off for Schottky and Frenkel pairs, nearly all in halides, and a like calculation of neutral oxygen vacancies was 0.8 eV off. All those tests but the oxygen vacancies' had VASP's energies for the supercells, and not our DFT code's. The cells weren't relaxed again in our DFT code, which would usually change the energies only slightly."}, "notes": ["The remaining notes are on the crystal's structure and ground state.", "The gap in r²SCAN is typically 20 to 30% too narrow, by our tests."], "caution": "Some of these results are doubtful; see the notes after them.", "values": {"host_band_gap_eV": 2.55, "stable_charges": [1, 0], "transition_levels": [{"charges": "+1/0", "above_valence_band_eV": 2.52, "below_conduction_band_eV": 0.03, "kind": "shallow donor"}], "formation_energy_with_fermi_level_at_valence_band_top_eV": {"+1": -1.15, "0": 1.38, "-1": 4.48}, "formation_energy_with_fermi_level_in_mid_gap_eV": 0.13, "growth_for_these_energies": {"chemical_potentials_from_elements_at_0_K_eV": {"O": -3.27, "N": -0.18}, "in_equilibrium_with": ["the phases into which the crystal would decompose, in its place", "elemental Sn", "elemental Zn", "solid ZnSnN₂ from the Materials Project", "solid ZnO from the Materials Project"]}}, "structure": {"cell": {"a": 6.348, "b": 5.623, "c": 5.256}, "sites": [["Zn", "4b", 0.2486, 0.1654, 0], ["Sn", "2a", 0, 0.347, 0.5001], ["Si", "2a", 0, 0.6733, 0.0013], ["N", "2a", 0, 0.3771, 0.8934], ["N", "2a", 0, 0.6765, 0.3331], ["N", "4b", 0.2246, 0.8224, 0.8881]], "relaxed_in": "r²SCAN", "starting_structure": "a calculated one from the Alexandria database"}, "ground_state": {"method": "r²SCAN", "program": "our DFT code", "energy_above_hull_meV_per_atom": 21, "magnetic_order": "none"}, "notes_on_the_results": {"notes": ["Charges from +1 to −1 were calculated, in a supercell of 64 atoms whose images lie 10.0 Å apart. There, at one mean-value k-point, away from Γ, VASP relaxed 13 defect structures with PBEsol, and then, with r²SCAN, the best at each charge that the defect held. A relaxation stops, often at its first step in the second functional, once it is predicted to gain under 4 meV more in the first or 8 meV in the second, and that gain is counted. One that runs out of steps may have up to 50 meV left. The size correction (after Kumagai and Oba) uses a static permittivity of 9.6 to 11.1 by axis. Of three sites it is on the one that is lowest at a charge of +1, by 0.06 and 0.21 eV in PBEsol. Its other charges were started only there, and on another site its levels may differ.", "Aligned by the mean electrostatic potential, HSE06's valence-band top lies 0.69 eV below r²SCAN's, and its conduction-band bottom 0.24 eV above r²SCAN's, whose gap is 1.63 eV with the supercell's settings. These values leave out spin–orbit coupling, which hardly changes the ground state's gap. Unless it is said below, a deep level stays put while those edges move, so its depth changes by that edge's shift.", "The formation energies and levels are from single points in our DFT code with r²SCAN, at the same k-point, on the structures that VASP relaxed: the perfect cell's and the defect's at charges of +1, 0 and −1. The elements' energies are our DFT code's too, as the chemical potentials are. The structures, the spins, the orbitals that decide which states count and the band masses are VASP's. So are r²SCAN's own gap and band edges above.", "The level (+1/0) is shallow: no deeper state of its electron was found by a search that began in PBEsol, and a hydrogen-like model with a calculated band mass of 0.23 free-electron masses binds it by roughly 0.029 eV. No negative state was found to be stable in the gap (though the crossing (+1/−1) lies only 0.26 eV inside the conduction band).", "At a charge of +1, it has 1 Si at 1.73 Å, 1 Sn at 2.11 Å and 2 Zn at 2.19 Å, where N had 1 Si at 1.74 Å, 2 Zn at 2.03 Å and 1 Sn at 2.05 Å.", "At a charge of −1 it or the atoms near it can rearrange, but the best such structure that was found misses being stable by 0.55 eV where it comes nearest: it has 1 Si at 1.65 Å and 2 Zn at 2.02 Å, where N had 1 Si at 1.74 Å, 2 Zn at 2.03 Å and 1 Sn at 2.05 Å (of which 1 Sn is now 2.72 Å away), and lies 0.7 Å off the site.", "By these energies the crystal can't form from N₂ at 1000 K and 1 bar (−1.03 eV for N), so, of the growths that its competing phases allow, the one that needs the least of that gas is taken, whether or not it is the best. These energies put the crystal 21 meV per atom above its competing phases of other formulas, which is within the functional's error, so it is taken as level with them, which narrows the chemical potentials' range or fixes them.", "With the Fermi level less than 1.15 eV above the valence-band top its energy is below zero, so it would form until it had pushed the Fermi level back.", "Only the nearest neighbours are listed, so longer bonds may be left out. HSE06 often makes so wide a gap too narrow, by a few tenths of an eV or, in the widest, by over 2 eV, so levels may lie further from one edge or both than is given, and one just inside the true gap may be missed. The edges' error also passes into the formation energies of charged states, and of those with a shallow or localised carrier."]}, "run_times": {"this_property": ["Our DFT code, r²SCAN single point (16 atoms, 48 k-points): 18 s on 4 vCPUs (Intel Xeon Platinum 8124M).", "Our DFT code, HSE06 single point (16 atoms, 54 k-points): 41 s on 16 vCPUs (AMD EPYC).", "Our DFT code, r²SCAN single point with band energies (16 atoms, 108 k-points, bands at 4 k-points): 18 s on 4 vCPUs (AMD EPYC).", "Our DFT code, r²SCAN DFPT Γ-point phonons, permittivity and Born charges with their ground state (16 atoms, 96 k-points, further k-points of its own for the field's response): 69 s on 16 vCPUs (AMD EPYC).", "pydefect, finite-size charge corrections, 15 runs: 2 to 3 s each on 4 vCPUs (AMD EPYC), summing to 31 s.", "Our DFT code, r²SCAN single point, 4 runs (64 atoms, 1 k-point): from 17 s (charged cell) to 43 s (spin-polarised) on 4 vCPUs (Intel Xeon), summing to 1.8 min.", "Its runs, timed or not, include those on the perfect crystal, and any on an element, but not those behind its hull of competing phases."]}}